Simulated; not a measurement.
{"formula": "GdNi5Si3", "space_group": "Pnma", "property": "magnetic ground state among collinear orders", "method": {"name": "r²SCAN", "program": "dft", "known_error": "On compounds whose moments are Gd's in our tests, it told rightly whether a magnet has a net moment or is an antiferromagnet in 74 of 88, and gave a net moment to 14 of the 68 antiferromagnets. Its competing phases and elements may have used any of our builds. Put on one zero, their energies agreed within 0.13 meV per atom in nine of ten, but about one magnetic run in fifty ended in another state."}, "notes": ["The moments are spins alone, and a site's is that within a sphere whose radius is about 0.4 of its atom's shortest bond.", "A label such as Ni3 counts that element's sites, in the structure's order.", "r²SCAN can choose the wrong magnetic order in a metal."], "caution": "Some of these results are doubtful; see the notes after them.", "structure": {"cell": {"a": 18.652, "b": 3.78, "c": 6.581}, "sites": [["Gd", "4c", 0.1436, 0.25, 0.1233], ["Ni", "4c", 0.0157, 0.25, 0.3872], ["Ni", "4c", 0.1152, 0.25, 0.6448], ["Ni", "4c", 0.293, 0.25, 0.9306], ["Ni", "4c", 0.3009, 0.25, 0.3132], ["Ni", "4c", 0.4946, 0.25, 0.6359], ["Si", "4c", 0.2368, 0.25, 0.6211], ["Si", "4c", 0.4138, 0.25, 0.9236], ["Si", "4c", 0.427, 0.25, 0.3423]], "relaxed_in": "r²SCAN", "starting_structure": "a calculated one from the Open Quantum Materials Database"}, "values": {"magnetic_order": "antiferromagnetic", "kind_of_order_is_decided_in_this_method": false, "net_moment_μB_per_formula_unit": 0.0, "site_moments_μB": {"Gd": [7.05, -7.05], "Ni3": [0.03, -0.03]}, "list_of_orders": [{"order": "the ground state's order (spins opposed in none of the Gd–Gd pairs at 3.78 Å, all at 5.49 Å, all at 5.91 Å and none at 6.58 Å)", "energy_meV_per_magnetic_atom": -6.5}, {"order": "spins opposed in all of the Gd–Gd pairs at 3.78 Å, half at 5.49 Å, half at 5.91 Å and all at 6.58 Å", "energy_meV_per_magnetic_atom": -6.3}, {"order": "spins opposed in none of the Gd–Gd pairs at 3.78 Å, all at 5.49 Å, none at 5.91 Å and none at 6.58 Å", "energy_meV_per_magnetic_atom": -5.9}, {"order": "spins opposed in all of the Gd–Gd pairs at 3.78 Å, half at 5.49 Å, half at 5.91 Å and none at 6.58 Å", "energy_meV_per_magnetic_atom": -4.7}, {"order": "parallel spins", "energy_meV_per_magnetic_atom": 0}]}, "ground_state": {"method": "r²SCAN", "program": "dft", "energy_above_hull_meV_per_atom": 0}, "notes_on_the_results": {"notes": ["By their coarse meshes of k-points, the list's energies can be several meV off.", "The magnetic order is undecided, since the lowest states are too close to rank with confidence. One of them has a net moment of 3.6 μB per formula unit, and the values are for another. Spins are parallel out to 3.78 Å, and opposed in all of the Gd–Gd pairs at 5.49 Å and in all at 5.91 Å. The spins form alternating (100) layers, 4.0 to 5.4 Å apart.", "This is the lowest state found from nine collinear starts. The list's distances and energies, per Gd, are from rougher runs with fewer k-points, on the structure relaxed from parallel spins. With the full k-points, and relaxed only where that promised a gain, this state lies 5.0 meV per Gd below parallel spins. Relaxing this order promised next to no gain, so its structure is the one to which the parallel start relaxed. The list leaves out further states, from −3.5 up."]}}